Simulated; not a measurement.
{"formula": "TiMnAs", "space_group": "Pnma", "property": "orbital make-up of the electronic states", "method": {"name": "r²SCAN, with Löwdin's projections of the states", "program": "our DFT code", "known_error": "In our tests on 61 crystals, our DFT code and VASP agreed within 0.05 eV on a centre and 1 point on a share nine times in ten, but another choice of orbitals often changes a share by 10 to 60% of itself, and typically moves a centre by 0.1 eV, or by 0.3 for an early metal's d and 0.7 for a metal's p."}, "notes": ["Our DFT code projects the states on free atoms' orbitals, made orthogonal by Löwdin's method, and our own script averages over energy, so counts and shares are approximate.", "A shell's centre is the mean energy of the middle 80% of its filled states, over all its element's atoms, and its marks are the means around their 10% and 90% points. Its count includes its share of the bonds, so a formally empty shell has one too.", "Energies are from the Fermi level, and states are counted down to −12 eV, or −17 for Ti 3d, As 4s and As 4p. A shell may have gaps between its marks, so its centre is a mean and needn't be a level. Weight in a distant band can pull a mark far out, and the centre too.", "Densities of states are of both spins, and are converged to about 5%, except beside narrow peaks and in dips. Those at the Fermi level are averaged over about 0.1 eV, so beside a steep edge they take in its tail.", "The rest of the states lies in shells that aren't named, such as most elements' outer s, or in no orbital, as between the atoms. Most metals' empty p shells aren't projected on, so their neighbours' counts and shares take in part of that weight.", "The remaining notes are on the crystal's structure and ground state.", "r²SCAN can give a metal moments that are too large, or that the real one lacks, and can choose the wrong order."], "values": {"filled_shells": {"Ti 3d": {"electrons_per_atom": 3.0, "centre_eV": -2.21, "lower_mark_eV": -5.9, "upper_mark_eV": -0.6}, "Mn 3d": {"electrons_per_atom": 5.8, "centre_eV": -2.4, "lower_mark_eV": -4.7, "upper_mark_eV": -0.8}, "As 4s": {"electrons_per_atom": 1.5, "centre_eV": -12.61, "lower_mark_eV": -13.3, "upper_mark_eV": -10.2}, "As 4p": {"electrons_per_atom": 4.0, "centre_eV": -4.84, "lower_mark_eV": -6.6, "upper_mark_eV": -2.4}}, "states_at_the_fermi_level_per_eV_per_atom": 0.26, "mean_states_per_eV_per_atom_in_ranges_from_the_fermi_level": {"−1.5 to 0 eV": 0.68, "−0.3 to 0 eV": 0.32, "0 to 0.3 eV": 0.36, "0 to 1.5 eV": 0.86}, "shares_at_the_fermi_level_percent": {"Ti 3d": 50, "Mn 3d": 39, "As 4p": 4, "the rest": 7}, "states_at_the_fermi_level_per_eV_per_atom_of_its_element": {"Ti 3d": 0.38, "Mn 3d": 0.3, "As 4s": 0.004, "As 4p": 0.031}}, "structure": {"cell": {"a": 6.366, "b": 3.603, "c": 7.636}, "sites": [["Ti", "4c", 0.0472, 0.25, 0.1789], ["Mn", "4c", 0.1352, 0.25, 0.5619], ["As", "4c", 0.2465, 0.25, 0.8692]], "relaxed_in": "r²SCAN", "starting_structure": "a calculated one from the Open Quantum Materials Database"}, "ground_state": {"method": "r²SCAN", "program": "our DFT code", "energy_above_hull_meV_per_atom": 0, "magnetic_order": "ferrimagnetic"}, "notes_on_the_results": {"notes": ["Within 1.5 eV of the Fermi level the density of states, per eV and atom and averaged over about 0.1 eV, is highest (1.48) at the upper end of that range. Within 1.5 eV of the Fermi level it is lowest (0.24) at +0.05 eV."]}, "run_times": {"this_property": ["Our DFT code, r²SCAN single point with density of states (12 atoms, 300 k-points, 1,782-point k-mesh for the density of states, spin-polarised): 79 s on 16 vCPUs (AMD EPYC)."]}}